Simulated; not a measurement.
{"formula": "TlNbO3", "space_group": "R-3", "property": "band gap under pressure", "method": {"name": "r²SCAN+rVV10, from cells of slightly less and more volume with the shape and atoms relaxed, at 0 K", "program": "dft", "known_error": "In our tests of r²SCAN on nine mostly stiff crystals without moments, the gap's dE/d ln V was on average 1.0 eV from the measured one and its dE/dP 7 meV per GPa, though a soft crystal's error per GPa can be many times that."}, "notes": ["Its molecules, chains or layers are only weakly bound to one another, so the modulus, and any slope per GPa, is rough.", "The slopes leave out spin–orbit coupling, which can change them.", "The remaining notes are on the crystal's structure and ground state.", "The gap in r²SCAN+rVV10 is typically 20 to 30% too narrow, by our tests.", "With spin–orbit coupling a gap in r²SCAN+rVV10 is usually too narrow, so it needn't be nearer the real one than the gap without."], "caution": "Some of these results are doubtful; see the notes after them.", "values": {"gap_slope_with_pressure_meV_per_GPa": null, "gap_slope_with_log_volume_eV": null, "least_direct_gap_slope_with_log_volume_eV": null, "hydrostatic_bulk_modulus_GPa": 30.7}, "structure": {"cell": {"a": 5.378, "c": 19.835}, "sites": [["Tl", "6c", 0, 0, 0.1294], ["Nb", "6c", 0, 0, 0.3428], ["O", "18f", 0.0044, 0.3987, 0.9435]], "relaxed_in": "r²SCAN+rVV10", "starting_structure": "a calculated one from the Alexandria database"}, "ground_state": {"method": "r²SCAN+rVV10", "program": "dft", "energy_above_hull_meV_per_atom": 18, "band_gap_eV": 2.56, "band_gap_with_spin_orbit_eV": 2.44, "magnetic_order": "none"}, "notes_on_the_results": {"notes": ["With 2% less and more volume (steps of 0.02 in ln V), and the shape and atoms relaxed, the pressure changes by +0.73 and −0.50 GPa, which is a bulk modulus of 30.7 GPa. Each 1% of volume changes a by −0.01% and c by 1.02%.", "The r²SCAN+rVV10 gap changes by −7 meV when squeezed and by +26 meV when stretched. Those make no single slope. The squeezed side alone gives a dE/d ln V of 0.35 eV and the stretched side 1.30, and neither counts as a result.", "The least direct gap changes by +13 meV when squeezed and by +1 meV when stretched. Those make no single slope. The squeezed side alone gives a dE/d ln V of −0.64 eV and the stretched side 0.04, and neither counts as a result.", "The remaining notes are on the crystal's structure and ground state.", "The crystal lies 18 meV per atom above another structure of this formula, one from the Materials Project in space group P1."]}, "run_times": {"this_property": ["r²SCAN+rVV10 relaxation in a fixed cell, 5 runs (10 atoms, 245 k-points): from 9 s (2 steps) to 18 s (1 step) on 16 vCPUs (Intel Xeon), summing to 62 s.", "r²SCAN+rVV10 single point with band energies, 3 runs (10 atoms, 81 k-points, bands at 26 k-points): 8 s each on 4 vCPUs (Intel Xeon), summing to 24 s.", "Together these used 18 vCPU-minutes."]}}